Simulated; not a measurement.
{"formula": "NiPd3Al4", "space_group": "P4/mmm", "property": "Bader charges", "method": {"name": "r²SCAN, with Bader's analysis of the density", "program": "our DFT code", "known_error": "In our tests on over 100 crystals, our DFT code's and VASP's mean charges of an element differed by 0.01 e in the median, and by about 0.3 e at most, in perchlorates, where our DFT code's match a calculation with all the electrons."}, "notes": ["Sites are numbered by element in the order of the structure's list, and are given only where an element's atoms differ by 0.05 e or more.", "A Bader charge is not an oxidation state: in a salt it's usually smaller, and in an alloy it also counts how the atoms share the space.", "Our own script averages the atoms' charges, and gives any maximum of the density on a bond between two like atoms of a non-metal or metalloid to those atoms.", "Electrons between the atoms, as in an electride, count as an atom's unless the density has a maximum there."], "structure": {"cell": {"a": 2.986, "c": 12.2}, "sites": [["Ni", "1a", 0, 0, 0], ["Pd", "1b", 0, 0, 0.5], ["Pd", "2g", 0, 0, 0.2416], ["Al", "2h", 0.5, 0.5, 0.1121], ["Al", "2h", 0.5, 0.5, 0.3712]], "relaxed_in": "r²SCAN", "starting_structure": "a calculated one from the Alexandria database"}, "values": {"mean_charges_e": {"Ni": -1.76, "Pd": -1.81, "Al": 1.8}, "charges_of_unlike_sites_e": {"Pd1": -1.85, "Pd2": -1.79, "Al1": 1.76, "Al2": 1.83}, "mean_basin_volumes_Å3": {"Ni": 18.1, "Pd": 21.5, "Al": 6.5}}, "ground_state": {"method": "r²SCAN", "program": "our DFT code", "energy_above_hull_meV_per_atom": 35, "magnetic_order": "none"}, "run_times": {"this_property": ["Our DFT code, r²SCAN single point with Bader charges (8 atoms, 864 k-points): 23 s on 4 vCPUs (AMD EPYC)."]}}